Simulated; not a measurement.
{"series": "Responses to fields and strains: GaN with 8 X on cation sites and 8 Zr on cation sites, in a cell of 48 formula units, as a film at +2% strain", "what_changes": "the element X", "about": "These values are gathered from the members' own records, and the series may have further members that aren't given here. A pair of members is compared in the methods that have both. The methods disagree on it if two put it in opposite orders, each by more than any stated margin, and it's otherwise too close to tell if one is within that margin. Signs are counted likewise. A percentage is null where the mean size is within the margin. Agreement between methods doesn't show that they're right.", "quantities": [{"quantity": "the wurtzite phase's static permittivity along c", "methods_and_checks": ["DFT, for one domain at 0 K, from structures that the learned potential PET-MAD proposed. Each functional has its own relaxations. Against measurements, the static permittivity of stress-free cells in r²SCAN+rVV10 had errors of +0 to +1% (2 values) in GaN."], "members": [{"member": "Mg", "r²SCAN+rVV10": 14.97, "r²SCAN": 14.87, "PBEsol": 15.99, "LDA": 15.79}, {"member": "Ca", "r²SCAN+rVV10": 15.4, "r²SCAN": 15.64, "PBEsol": 16.53, "LDA": 16.01}, {"member": "Zn", "r²SCAN+rVV10": 16.46, "r²SCAN": 16.53, "PBEsol": 17.99, "LDA": 17.49}], "agreement": {"margin": 0.05, "all methods": {"on_each_member's_sign": {"agree": 3, "disagree": 0}, "on_each_pair's_order": {"agree": 3, "disagree": 0}}, "r²SCAN against r²SCAN+rVV10": {"on_each_member's_sign": {"agree": 3, "disagree": 0}, "on_each_pair's_order": {"agree": 3, "disagree": 0}, "mean_difference": 0.07, "mean_absolute_difference_as_percent_of_the_mean_size": 0.9, "mean_absolute_difference_in_changes_between_members_as_percent_of_their_mean_size": 22.8}, "PBEsol against r²SCAN+rVV10": {"on_each_member's_sign": {"agree": 3, "disagree": 0}, "on_each_pair's_order": {"agree": 3, "disagree": 0}, "mean_difference": 1.23, "mean_absolute_difference_as_percent_of_the_mean_size": 7.9, "mean_absolute_difference_in_changes_between_members_as_percent_of_their_mean_size": 34.2}, "LDA against r²SCAN+rVV10": {"on_each_member's_sign": {"agree": 3, "disagree": 0}, "on_each_pair's_order": {"agree": 3, "disagree": 0}, "mean_difference": 0.82, "mean_absolute_difference_as_percent_of_the_mean_size": 5.3, "mean_absolute_difference_in_changes_between_members_as_percent_of_their_mean_size": 28.2}}}, {"quantity": "the wurtzite phase's e33, in C/m²", "methods_and_checks": ["DFT, for one domain at 0 K, from structures that the learned potential PET-MAD proposed. Each functional has its own relaxations. This quantity wasn't checked against measurements in GaN."], "members": [{"member": "Mg", "r²SCAN+rVV10": 2.43, "r²SCAN": 2.31, "PBEsol": 2.46, "LDA": 2.62}, {"member": "Ca", "r²SCAN+rVV10": 1.96, "r²SCAN": 1.83, "PBEsol": 1.99, "LDA": 2.16}, {"member": "Zn", "r²SCAN+rVV10": 2.26, "r²SCAN": 2.16, "PBEsol": 2.33, "LDA": 2.44}], "agreement": {"margin": 0.015, "all methods": {"on_each_member's_sign": {"agree": 3, "disagree": 0}, "on_each_pair's_order": {"agree": 3, "disagree": 0}}, "r²SCAN against r²SCAN+rVV10": {"on_each_member's_sign": {"agree": 3, "disagree": 0}, "on_each_pair's_order": {"agree": 3, "disagree": 0}, "mean_difference": -0.117, "mean_absolute_difference_as_percent_of_the_mean_size": 5.3, "mean_absolute_difference_in_changes_between_members_as_percent_of_their_mean_size": 6.4}, "PBEsol against r²SCAN+rVV10": {"on_each_member's_sign": {"agree": 3, "disagree": 0}, "on_each_pair's_order": {"agree": 3, "disagree": 0}, "mean_difference": 0.0433, "mean_absolute_difference_as_percent_of_the_mean_size": 2.0, "mean_absolute_difference_in_changes_between_members_as_percent_of_their_mean_size": 8.5}, "LDA against r²SCAN+rVV10": {"on_each_member's_sign": {"agree": 3, "disagree": 0}, "on_each_pair's_order": {"agree": 3, "disagree": 0}, "mean_difference": 0.19, "mean_absolute_difference_as_percent_of_the_mean_size": 8.6, "mean_absolute_difference_in_changes_between_members_as_percent_of_their_mean_size": 4.3}}}, {"quantity": "the wurtzite phase's d33 with its plane clamped, in pm/V", "methods_and_checks": ["DFT, for one domain at 0 K, from structures that the learned potential PET-MAD proposed. Each functional has its own relaxations. This quantity wasn't checked against measurements in GaN."], "members": [{"member": "Mg", "r²SCAN+rVV10": 11.81, "r²SCAN": 11.18, "PBEsol": 12.95, "LDA": 13.08}, {"member": "Ca", "r²SCAN+rVV10": 10.47, "r²SCAN": 9.79, "PBEsol": 11.46, "LDA": 11.85}, {"member": "Zn", "r²SCAN+rVV10": 9.61, "r²SCAN": 9.24, "PBEsol": 10.67, "LDA": 10.41}], "agreement": {"margin": 0.05, "all methods": {"on_each_member's_sign": {"agree": 3, "disagree": 0}, "on_each_pair's_order": {"agree": 3, "disagree": 0}}, "r²SCAN against r²SCAN+rVV10": {"on_each_member's_sign": {"agree": 3, "disagree": 0}, "on_each_pair's_order": {"agree": 3, "disagree": 0}, "mean_difference": -0.56, "mean_absolute_difference_as_percent_of_the_mean_size": 5.3, "mean_absolute_difference_in_changes_between_members_as_percent_of_their_mean_size": 14.1}, "PBEsol against r²SCAN+rVV10": {"on_each_member's_sign": {"agree": 3, "disagree": 0}, "on_each_pair's_order": {"agree": 3, "disagree": 0}, "mean_difference": 1.06, "mean_absolute_difference_as_percent_of_the_mean_size": 10.0, "mean_absolute_difference_in_changes_between_members_as_percent_of_their_mean_size": 6.8}, "LDA against r²SCAN+rVV10": {"on_each_member's_sign": {"agree": 3, "disagree": 0}, "on_each_pair's_order": {"agree": 3, "disagree": 0}, "mean_difference": 1.15, "mean_absolute_difference_as_percent_of_the_mean_size": 10.8, "mean_absolute_difference_in_changes_between_members_as_percent_of_their_mean_size": 26.4}}}, {"quantity": "the wurtzite phase's thickness coupling kt², in %", "methods_and_checks": ["DFT, for one domain at 0 K, from structures that the learned potential PET-MAD proposed. Each functional has its own relaxations. This quantity wasn't checked against measurements in GaN."], "members": [{"member": "Mg", "r²SCAN+rVV10": 17.8, "r²SCAN": 16.4, "PBEsol": 18.3, "LDA": 19.7}, {"member": "Ca", "r²SCAN+rVV10": 13.1, "r²SCAN": 11.4, "PBEsol": 13.5, "LDA": 15.3}, {"member": "Zn", "r²SCAN+rVV10": 12.9, "r²SCAN": 12.0, "PBEsol": 13.5, "LDA": 14.1}], "agreement": {"margin": 0.15, "all methods": {"on_each_member's_sign": {"agree": 3, "disagree": 0}, "on_each_pair's_order": {"agree": 2, "disagree": 1}}, "r²SCAN against r²SCAN+rVV10": {"on_each_member's_sign": {"agree": 3, "disagree": 0}, "on_each_pair's_order": {"agree": 2, "disagree": 1}, "mean_difference": -1.33, "mean_absolute_difference_as_percent_of_the_mean_size": 9.1, "mean_absolute_difference_in_changes_between_members_as_percent_of_their_mean_size": 16.3}, "PBEsol against r²SCAN+rVV10": {"on_each_member's_sign": {"agree": 3, "disagree": 0}, "on_each_pair's_order": {"agree": 2, "disagree": 0, "too_close_to_tell": 1}, "mean_difference": 0.5, "mean_absolute_difference_as_percent_of_the_mean_size": 3.4, "mean_absolute_difference_in_changes_between_members_as_percent_of_their_mean_size": 4.1}, "LDA against r²SCAN+rVV10": {"on_each_member's_sign": {"agree": 3, "disagree": 0}, "on_each_pair's_order": {"agree": 3, "disagree": 0}, "mean_difference": 1.77, "mean_absolute_difference_as_percent_of_the_mean_size": 12.1, "mean_absolute_difference_in_changes_between_members_as_percent_of_their_mean_size": 20.4}}}, {"quantity": "the wurtzite phase's C33, in GPa", "methods_and_checks": ["DFT, for one domain at 0 K, from structures that the learned potential PET-MAD proposed. Each functional has its own relaxations. Against measurements, the stiffness of stress-free cells in r²SCAN+rVV10 had errors of −2 to +5% (5 values) in GaN."], "members": [{"member": "Mg", "r²SCAN+rVV10": 206.0, "r²SCAN": 206.0, "PBEsol": 190.0, "LDA": 200.0}, {"member": "Ca", "r²SCAN+rVV10": 187.0, "r²SCAN": 186.0, "PBEsol": 174.0, "LDA": 182.0}, {"member": "Zn", "r²SCAN+rVV10": 235.0, "r²SCAN": 233.0, "PBEsol": 219.0, "LDA": 234.0}], "agreement": {"margin": 1.5, "all methods": {"on_each_member's_sign": {"agree": 3, "disagree": 0}, "on_each_pair's_order": {"agree": 3, "disagree": 0}}, "r²SCAN against r²SCAN+rVV10": {"on_each_member's_sign": {"agree": 3, "disagree": 0}, "on_each_pair's_order": {"agree": 3, "disagree": 0}, "mean_difference": -1.0, "mean_absolute_difference_as_percent_of_the_mean_size": 0.5, "mean_absolute_difference_in_changes_between_members_as_percent_of_their_mean_size": 4.2}, "PBEsol against r²SCAN+rVV10": {"on_each_member's_sign": {"agree": 3, "disagree": 0}, "on_each_pair's_order": {"agree": 3, "disagree": 0}, "mean_difference": -15.0, "mean_absolute_difference_as_percent_of_the_mean_size": 7.2, "mean_absolute_difference_in_changes_between_members_as_percent_of_their_mean_size": 6.2}, "LDA against r²SCAN+rVV10": {"on_each_member's_sign": {"agree": 3, "disagree": 0}, "on_each_pair's_order": {"agree": 3, "disagree": 0}, "mean_difference": -4.0, "mean_absolute_difference_as_percent_of_the_mean_size": 1.9, "mean_absolute_difference_in_changes_between_members_as_percent_of_their_mean_size": 10.4}}}]}